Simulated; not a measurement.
{"material": "amorphous Sn₇Se₉₃", "family": "selector and phase-change alloys", "design": {"base": "Se", "second": "Sn", "second_percent": 7, "third": null, "third_percent": 0, "fourth": null, "fourth_percent": 0}, "nominal_atomic_percent": {"Se": 93.0, "Sn": 7.0}, "method": "One cell of this glass, which learned potentials quenched from the melt and DFT then relaxed. One cell's values scatter about the glass's. The melts were cooled under a load, which was chosen to bring six trial glasses near their measured densities. So fast a quench leaves more disorder than a real glass has, and the composition may really crystallise or unmix. VASP then calculated the cells in r²SCAN+rVV10 at one k-point, without spin. A cell counts as relaxed if no force is over 0.15 eV/Å. A learned potential proposes how the ions follow a strain or a field, and directions in which it slides are pinned. That can leave one cell's modulus a fifth too high. The moduli are Voigt's averages, an upper bound. Neighbours are counted within 0.4 Å of the sum of their covalent radii but not across four-membered rings, and their means are over the atoms. The mean bond length averages each kind of bond's median. The formation energy is from the elements' crystals and molecules, whose runs had their own cutoff and k-meshes, with no correction. The electrons' responses are plain r²SCAN's. The spectrum is of independent electrons on a finer mesh, with the empty bands raised by HSE06's shift. Tauc's line is fitted where α is 100,000 to 400,000 per cm. The index is at 1550 nm, from that spectrum alone. The index leaves out the defects' absorption, below the Tauc gap or under 0.25 eV in r²SCAN. A nearly gapless cell's index can be a fifth from the others'.", "check_against_measurements": {"summary": "Against measurements on chalcogenide films and glasses, this method's mean error, and its root-mean-square error in a change, were: density 3% low and 4% (32 cases, and 1 with no value); Young's modulus 14% low and 20% (32 cases); index 7% high and 11% (18 cases); dielectric constant κ 4% high and 24% (8 cases, and 2 with no value); Tauc gap 22% low and 29% (27 cases). Over amorphous materials of all sorts, they were 1% high and 2% for 50 bond lengths, and 1% high and 13% for 53 coordination numbers. Between like materials the Tauc gap did no better than predicting no change. There were too few cases to judge dielectric constant κ. No formation energy or thermal conductivity was compared.", "properties": {"density": {"bar": "met", "least_change_taken_as_resolved": "10%"}, "Young's modulus": {"bar": "missed, with an error in a change of 20%, against a bar of 13% and 44% for predicting no change", "least_change_taken_as_resolved": "22%"}, "refractive index": {"bar": "missed, with an error in a change of 11%, against a bar of 3.5% and 22% for predicting no change", "least_change_taken_as_resolved": "13%"}, "mean bond length": {"bar": "missed, with an error in a change of 2.7% among films, against a bar of 2% and 22% for predicting no change", "least_change_taken_as_resolved": "4%"}, "mean coordination number": {"bar": "missed, with an error in a change of 13% (15% among films), against a bar of 10% and 69% for predicting no change", "least_change_taken_as_resolved": "17%"}}, "failed": {"Tauc gap, between like materials": "an error in a change of 29%, against a bar of 9% and 24% for predicting no change"}}, "atoms_in_the_cell": {"Se": 93, "Sn": 7}, "density_g_per_cm3": 4.334, "mean_coordination": 2.16, "mean_bond_length_angstrom": 2.42, "formation_energy_ev_per_atom": 0.021, "failures": ["It gave no elastic constants. They came out unstable, which this method's noise can cause."], "structure_from_the_learned_potential": {"cubic_cell_side_angstrom": 14.605, "positions_angstrom": {"Se": [[12.948, 7.91, 0.625], [12.311, 11.302, 8.341], [11.388, 14.092, 11.114], [12.253, 2.268, 7.39], [3.326, 9.023, 8.563], [13.581, 6.486, 11.214], [10.934, 9.525, 6.229], [3.214, 9.288, 2.308], [5.647, 2.496, 8.015], [3.852, 1.757, 11.333], [1.726, 4.605, 13.816], [11.568, 3.24, 10.897], [1.603, 9.159, 12.042], [5.384, 10.498, 10.403], [2.49, 1.838, 9.468], [3.637, 12.518, 3.926], [7.741, 5.951, 1.735], [9.588, 3.614, 12.027], [4.232, 13.822, 8.433], [2.523, 6.456, 4.441], [5.489, 12.106, 7.439], [3.604, 2.682, 4.242], [13.851, 8.316, 2.75], [0.912, 9.887, 14.183], [13.198, 4.56, 2.174], [1.697, 13.939, 4.441], [3.152, 12.977, 12.803], [6.189, 14.4, 4.562], [2.608, 0.95, 5.761], [12.32, 3.402, 4.056], [10.8, 7.091, 1.065], [7.843, 1.287, 5.422], [4.641, 13.497, 14.58], [7.509, 9.196, 7.314], [3.867, 10.53, 6.817], [0.147, 14.242, 8.05], [7.804, 3.686, 2.495], [6.27, 8.766, 3.247], [1.022, 0.992, 14.268], [4.266, 5.79, 1.584], [10.59, 13.098, 14.484], [0.444, 7.032, 9.467], [6.386, 0.14, 13.482], [10.807, 14.556, 3.406], [10.302, 7.86, 4.602], [9.144, 9.394, 13.583], [8.42, 2.775, 0.444], [10.581, 6.688, 8.865], [5.055, 9.407, 14.277], [9.748, 14.577, 5.554], [13.635, 7.934, 7.845], [14.236, 10.683, 2.757], [0.215, 5.983, 4.879], [2.429, 8.769, 4.561], [11.647, 4.002, 0.528], [8.966, 10.776, 6.296], [6.831, 12.015, 11.514], [0.53, 12.122, 11.018], [8.674, 6.772, 10.173], [6.423, 11.089, 3.435], [7.919, 0.717, 9.902], [0.312, 4.203, 6.339], [14.281, 2.433, 4.852], [8.324, 4.575, 6.911], [12.519, 14.488, 7.387], [2.45, 6.532, 0.367], [13.721, 1.688, 13.048], [10.902, 12.249, 3.161], [9.37, 5.95, 12.277], [6.163, 5.814, 0.06], [0.158, 13.708, 0.708], [0.203, 14.394, 10.379], [9.554, 14.091, 12.558], [3.509, 3.4, 7.932], [10.491, 2.684, 8.799], [12.799, 8.615, 11.769], [12.053, 1.746, 0.062], [5.246, 7.125, 10.888], [2.256, 5.072, 11.601], [9.406, 10.101, 10.411], [2.713, 11.553, 1.975], [9.524, 9.013, 1.32], [6.373, 2.511, 13.89], [11.696, 11.22, 13.668], [7.899, 11.884, 1.75], [6.967, 4.312, 8.791], [6.031, 0.543, 2.395], [8.429, 13.615, 8.394], [12.939, 11.778, 4.298], [4.939, 7.239, 8.547], [6.864, 5.438, 5.286], [4.611, 4.922, 11.372], [3.82, 1.56, 2.291]], "Sn": [[3.748, 10.492, 12.371], [11.654, 8.987, 9.443], [10.348, 12.307, 9.61], [14.171, 12.004, 13.441], [7.783, 7.856, 5.142], [7.105, 10.934, 14.032], [5.54, 14.428, 10.671]]}}, "structure_relaxed_by_dft": {"cubic_cell_side_angstrom": 14.632, "positions_angstrom": {"Se": [[12.789, 7.819, 0.358], [12.354, 11.286, 8.163], [11.426, 14.075, 11.05], [12.376, 2.394, 7.508], [3.281, 9.012, 8.614], [13.668, 6.356, 10.924], [10.929, 9.428, 5.979], [2.963, 9.521, 2.464], [5.782, 2.481, 8.077], [4.028, 1.675, 11.449], [1.609, 4.811, 13.901], [11.345, 3.187, 10.921], [1.597, 9.17, 11.91], [5.39, 10.449, 10.503], [2.629, 1.818, 9.612], [3.719, 12.633, 4.253], [7.718, 5.913, 1.779], [9.373, 3.683, 12.002], [4.411, 13.799, 8.423], [2.779, 6.979, 4.946], [5.641, 11.98, 7.551], [3.908, 2.73, 4.499], [13.672, 8.225, 2.487], [0.819, 9.777, 14.074], [13.238, 4.536, 2.247], [1.83, 14.123, 4.621], [3.187, 12.984, 12.901], [6.358, 14.507, 4.769], [2.712, 1.073, 5.998], [12.478, 3.314, 4.14], [10.63, 6.988, 0.801], [8.093, 1.379, 5.422], [4.707, 13.494, 0.033], [7.561, 9.181, 7.278], [3.933, 10.517, 6.88], [0.246, 14.395, 8.217], [7.743, 3.655, 2.609], [6.138, 8.776, 3.274], [0.852, 0.896, 14.129], [4.239, 5.816, 1.617], [10.638, 13.065, 14.466], [0.489, 6.999, 9.209], [6.482, 0.122, 13.572], [10.979, 14.567, 3.327], [10.136, 7.821, 4.364], [8.981, 9.447, 13.555], [8.416, 2.693, 0.601], [10.569, 6.705, 8.756], [4.932, 9.46, 14.415], [10.008, 0.069, 5.508], [13.631, 7.932, 7.653], [14.175, 10.551, 2.403], [0.547, 6.03, 4.833], [1.933, 9.104, 4.624], [11.573, 3.941, 0.716], [9.011, 10.731, 6.198], [6.888, 11.986, 11.534], [0.643, 12.193, 11.066], [8.627, 6.861, 10.031], [6.378, 11.096, 3.424], [8.025, 0.655, 9.922], [0.409, 4.326, 6.368], [14.516, 2.493, 4.914], [8.285, 4.702, 6.852], [12.666, 0.001, 7.503], [2.418, 6.674, 0.487], [13.504, 1.649, 13.026], [10.943, 12.241, 3.144], [9.266, 6.048, 12.159], [6.13, 5.81, 0.102], [0.02, 13.685, 0.625], [0.307, 14.5, 10.553], [9.601, 14.063, 12.506], [3.643, 3.404, 8.065], [10.46, 2.726, 8.722], [12.85, 8.452, 11.614], [11.935, 1.706, 0.103], [5.292, 7.144, 11.011], [2.219, 5.211, 11.69], [9.473, 10.111, 10.342], [2.706, 11.815, 2.263], [9.391, 8.92, 1.255], [6.398, 2.472, 14.022], [11.673, 11.178, 13.604], [7.907, 11.821, 1.775], [7.052, 4.365, 8.812], [6.096, 0.411, 2.547], [8.531, 13.644, 8.321], [13.048, 11.668, 4.077], [4.855, 7.213, 8.674], [6.656, 5.454, 5.322], [4.585, 4.974, 11.545], [3.988, 1.697, 2.515]], "Sn": [[3.703, 10.491, 12.427], [11.709, 8.96, 9.317], [10.435, 12.275, 9.506], [14.142, 11.925, 13.405], [7.673, 7.821, 5.113], [6.977, 10.958, 14.114], [5.659, 14.379, 10.666]]}}, "run_times": ["melt and quench on a learned NEP in LAMMPS, and an anneal on PET-MAD-S 1.6, 6 runs (100 atoms): 1,297 to 1,346 s each on 4 vCPUs (AMD EPYC).", "r²SCAN+rVV10 relaxation in VASP, 6 runs (100 atoms): 724 to 2,527 s each on 16 vCPUs (AMD EPYC, Intel Xeon).", "r²SCAN response to a field in VASP, 2 runs (100 atoms): 2,665 to 3,244 s each on 16 vCPUs (AMD EPYC).", "r²SCAN+rVV10 force constants in VASP, 2 runs (100 atoms): 644 to 699 s each on 16 vCPUs (AMD EPYC).", "r²SCAN+rVV10 elastic constants in VASP, 5 runs (100 atoms): 924 to 2,716 s each on 16 vCPUs (AMD EPYC, Intel Xeon).", "HSE06 levels in VASP, 4 runs (100 atoms): 194 to 273 s each on 16 vCPUs (AMD EPYC, Intel Xeon).", "r²SCAN optical spectrum in VASP, 4 runs (100 atoms): 635 to 715 s each on 16 vCPUs (AMD EPYC).", "r²SCAN response to a field in VASP, with no result, 2 runs: 69 to 7,841 s each on 16 vCPUs (AMD EPYC, Intel Xeon).", "r²SCAN+rVV10 elastic constants in VASP, with no result: 1,234 s on 16 vCPUs (AMD EPYC)."]}